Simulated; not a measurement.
{"formula": "Cs3La2DyTe6", "space_group": "C2/m", "property": "electric field gradients and quadrupole couplings", "method": {"name": "r²SCAN+rVV10", "program": "our DFT code", "known_error": "In our tests on 74 crystals, 83 quadrupole couplings of various elements lay typically 10% from the measured ones, and within 25% four times in five, though small ones can be far off."}, "notes": ["The gradients are for atoms at rest. Vzz is the tensor's principal value of largest size. A coupling is the size of eQVzz/h, for the isotope's tabulated quadrupole moment Q (Stone, IAEA, INDC(NDS)-0833, 2021). A site's number counts its element's sites in the structure's order.", "Spin–orbit coupling is left out, which can move the gradients at and beside Te. In our tests it moved some heavy elements' by next to nothing, and Bi's in Bi₂Se₃ by over half.", "Any hyperfine field from the 4f moments of Dy is left out.", "The remaining notes are on the crystal's structure and ground state.", "Dy is calculated as trivalent, with its 4f electrons held in the core, so their moment and levels are left out. Its PAW file is pslibrary's, regenerated with an added f projector that was set by agreement with VASP.", "The gap in r²SCAN+rVV10 is typically 20 to 30% too narrow, by our tests.", "With spin–orbit coupling a gap in r²SCAN+rVV10 is usually too narrow, so it needn't be nearer the real one than the gap without.", "The ground state's values with spin–orbit coupling are our DFT code's without it, plus the changes that VASP finds in r²SCAN, since our DFT code can't add it with our PAW files that hold 4f electrons in the core."], "caution": "The crystal's structure or ground state is in some doubt; see the notes after the results.", "values": {"sites": {"Cs1": {"Vzz_1e21_V_per_m2": -9.09, "asymmetry": 0.01, "isotope": "133Cs", "quadrupole_coupling_size_MHz": 0.754, "highest_NQR_line_MHz": 0.162}, "Cs2": {"Vzz_1e21_V_per_m2": -8.95, "asymmetry": 0.01, "isotope": "133Cs", "quadrupole_coupling_size_MHz": 0.743, "highest_NQR_line_MHz": 0.159}, "La": {"Vzz_1e21_V_per_m2": 2.33, "asymmetry": 0.08, "Vzz_axis": "at 57° to its shortest bond (to Te)", "isotope": "139La", "quadrupole_coupling_size_MHz": 11.6, "highest_NQR_line_MHz": 2.49}, "Dy": {"Vzz_1e21_V_per_m2": null}, "Te1": {"Vzz_1e21_V_per_m2": 3.15, "asymmetry": 0.22}, "Te2": {"Vzz_1e21_V_per_m2": 3.02, "asymmetry": 0.12}}}, "structure": {"cell": {"a": 8.053, "b": 13.947, "c": 9.255, "beta": 106.87}, "sites": [["Cs", "2a", 0, 0, 0], ["Cs", "4g", 0, 0.3295, 0], ["La", "4h", 0, 0.1662, 0.5], ["Dy", "2d", 0, 0.5, 0.5], ["Te", "4i", 0.2445, 0, 0.6973], ["Te", "8j", 0.2258, 0.3392, 0.6954]], "relaxed_in": "r²SCAN+rVV10", "starting_structure": "a calculated one from the Alexandria database"}, "ground_state": {"method": "r²SCAN+rVV10", "program": "our DFT code", "energy_above_hull_meV_per_atom": 5, "magnetic_order_without_4f_moments": "none"}, "notes_on_the_results": {"notes": ["In 10²¹ V/m², Vzz comes out as +0.51 (asymmetry 0.67) at Dy. That isn't given as a value, since the 4f electrons are frozen as a round shell, which leaves out their own gradient.", "The remaining notes are on the crystal's structure and ground state.", "The ground state's band edges weren't searched for again with spin–orbit coupling, so its gap with that may be too wide."]}, "run_times": {"this_property": ["Our DFT code, r²SCAN+rVV10 single point with electric field gradients (12 atoms, 100 k-points): 23 s on 16 vCPUs (Intel Xeon)."]}}